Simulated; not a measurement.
{"formula": "EuOF", "space_group": "R-3m", "property": "magnetic ordering temperature, exchange couplings and magnons", "method": {"name": "r²SCAN+U (U = 5.4 eV on Eu) linear response, with a classical Monte Carlo", "program": "The DFT code and UppASD 6.0.2", "known_error": "Our tests had too few crystals with such spins to give its error."}, "notes": ["These values belong to the calculated collinear order, which may well not be the real one, and another order would have others.", "The spins are turned slightly, with all the electrons free to relax, and the energy is mapped on E = −Σ J e·e over pairs of unit vectors, so a positive J favours parallel spins.", "The response is on a k-mesh of 128 points, with 132 empty bands and a smearing of 0.05 eV.", "The Curie–Weiss temperature is much rougher than an ordering temperature, and can have the wrong sign where couplings compete.", "With the same couplings, quantum spins S would have mean-field and Curie–Weiss temperatures (S + 1)/S times as large as these classical ones.", "The model leaves out the spins' dipolar energy, which matters where they order at a few kelvin.", "With a U the couplings and magnons may still be too strong. Classical spins order too low, which can hide that in the temperature.", "The remaining notes are on the crystal's structure and ground state.", "r²SCAN puts Eu's filled 4f levels too high, which narrows the gap of a compound of divalent Eu or closes it, and its volume can be 5% too small. It also binds trivalent Eu too weakly, by about 0.6 eV for each Eu atom beyond its usual error, in our test against measurement.", "Beside the open 4f shell of trivalent Ce, Eu or Yb, the gap in r²SCAN usually opens at the 4f levels, and was 4 to 8 times too narrow in our tests on five oxides.", "r²SCAN can choose the wrong magnetic order, or give one to a crystal that really has none."], "caution": "Some of these results are doubtful; see the notes after them.", "structure": {"cell": {"a": 3.892, "c": 19.261}, "sites": [["Eu", "6c", 0, 0, 0.2421], ["O", "6c", 0, 0, 0.1224], ["F", "6c", 0, 0, 0.3705]], "relaxed_in": "r²SCAN", "starting_structure": "a calculated one from the Materials Project"}, "values": {"neel_temperature_K": null}, "ground_state": {"method": "r²SCAN", "program": "dft", "energy_above_hull_meV_per_atom": 0, "magnetic_order": "antiferromagnetic", "kind_of_order_is_decided_in_this_method": false}, "notes_on_the_results": {"notes": ["None of the figures below is given as a value, since its Eu has the moment of the trivalent ion, whose real orbital moment cancels its spin, so that the real crystal may lack the model's spins on Eu.", "In this calculation it is an insulator. Its spins are Eu 6.00 μB, with what they induce around them.", "The chief couplings in meV, each with the first atom's number of such neighbours and how their spins lie: Eu–Eu −0.09 (3 at 3.67 Å, parallel), −0.10 (6 at 3.89 Å, parallel), −0.01 (3 at 4.17 Å, opposed).", "All of one atom's couplings add up to: Eu −0.83 meV. In such a sum each counts as positive where it favours this order. The model fades them out between 7 and 14 Å, and each sum is of the faded ones, though the chief couplings are given whole. In the model, parallel spins lie 0.05 meV per spin above this order, with the structure held.", "Cooled in UppASD, the model ends in a spiral or canted state, 0.58 meV per spin below this order. In that state the Eu–Eu pairs at 3.67 Å that are parallel in this order have a mean cosine of −0.16, and the Eu–Eu pairs at 3.89 Å that are parallel in this order have a mean cosine of −0.46.", "In a classical Monte Carlo (UppASD) the cooled state orders at 0.36 K, against 1.3 K in mean field. That state isn't the collinear order that was calculated. Couplings from small turns may not hold so far from the calculated order, so they suggest only that turning some spins would lower it. In one direction its order has next to no stiffness, since its layers or chains are hardly coupled or since couplings cancel, and a lone layer or chain of such spins never quite orders. So the Monte Carlo's figure is only an estimate: the temperature at which the order spreads across the finite sample that was simulated, or across one of its layers. Whether and where the real crystal orders would depend on its anisotropy and on quantum fluctuations, which are left out. The Curie–Weiss temperature is −3.6 K.", "In our tests this response put near neighbours' couplings up to about 4 meV too far in favour of the order that it started from. With couplings as weak as these, that can decide whether the order is stable, and raise its temperature and its magnons' energies and speeds.", "The remaining notes are on the crystal's structure and ground state.", "Its Eu has a moment of about 6 μB, which marks it as trivalent, or nearly so. The real trivalent ion has no moment in its ground state, since its orbital moment, which is left out here, cancels its spin. r²SCAN also puts its one empty majority-spin 4f level at or just above the Fermi level, which closes any real gap or makes it far too narrow.", "The magnetic order is undecided, since the lowest states are too close to rank with confidence.", "The gap depends on the order: in r²SCAN and on the same k-points, another state, with a net moment of 6.0 μB per formula unit, has a gap that is 0.15 eV narrower."]}, "run_times": {"this_property": ["r²SCAN+U single point (12 atoms, 98 k-points, spin-polarised, light settings): 7 s on 4 vCPUs (AMD EPYC).", "r²SCAN+U single point with exchange couplings (12 atoms, 128 k-points, spin-polarised): 3.7 min on 16 vCPUs (AMD EPYC).", "UppASD, classical Heisenberg Monte Carlo temperature scan with the model's ground state (4 spins and 532 couplings per cell, supercells of some thousands of spins): 65 s on 16 vCPUs (Intel Xeon).", "Together these used 77 vCPU-minutes."]}}